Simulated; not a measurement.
{"formula": "AgZn2AlTe4", "space_group": "I-42m", "property": "point defect", "of": {"defect": "Mn on Zn's site"}, "method": {"name": "DD-RSH-CAM supercell at one k-point, with the atoms held where r²SCAN+rVV10 left them after a search in PBEsol, and corrected for its size", "program": "VASP 6.6.1, with our DFT code for the band gap and the permittivities, and pydefect 0.10.1 for the correction", "known_error": "Only four levels of V to Ni in semiconductors were checked, which were 0.5 eV from measured ones on average and up to 1.2."}, "notes": ["Charges from +3 to −3 were calculated, in a supercell of 48 atoms whose images lie 11.5 Å apart. There, at one mean-value k-point, away from Γ, VASP relaxed 34 defect structures with PBEsol, and then, with r²SCAN+rVV10, the best at each charge that the defect held. A relaxation stops, often at its first step in the second functional, once it is predicted to gain under 4 meV more in the first or 8 meV in the second, and that gain is counted. One that runs out of steps may have up to 50 meV left. The size correction (after Kumagai and Oba) uses a static permittivity of 10.0 to 10.1 by axis.", "Where Mn has a partly filled d or f shell, its levels are less sure, since its structures and spins are r²SCAN's, and a hybrid too can misplace such a shell.", "Only the nearest neighbours are listed, so longer bonds may be left out.", "The remaining notes are on the crystal's structure and ground state.", "r²SCAN+rVV10 puts Cu's and Ag's filled d levels too high, so such a compound's gap is typically 0.6 to 1.1 eV too narrow, and can close.", "With spin–orbit coupling a gap in r²SCAN+rVV10 is usually too narrow, so it needn't be nearer the real one than the gap without."], "structure": {"cell": {"a": 6.202, "c": 12.129}, "sites": [["Ag", "2a", 0, 0, 0], ["Zn", "4d", 0, 0.5, 0.25], ["Al", "2b", 0, 0, 0.5], ["Te", "8i", 0.2406, 0.2406, 0.3719]], "relaxed_in": "r²SCAN+rVV10", "starting_structure": "a calculated one, made by putting other elements into a structure from the Materials Project or the Crystallography Open Database and relaxing it with the learned potential PET-OMat"}, "values": {"host_band_gap_eV": 2.51, "stable_charges": [0], "transition_levels": []}, "ground_state": {"method": "r²SCAN+rVV10", "program": "our DFT code", "energy_above_hull_meV_per_atom": 5, "magnetic_order": "none"}, "notes_on_the_results": {"notes": ["VASP then ran DD-RSH-CAM on two of the defect's structures and on the perfect cell, with the atoms held. Those are the states that were stable in r²SCAN or might become so, and the hybrid hasn't tested any other charge. The valence-band top is the perfect cell's highest level, moved by r²SCAN's step from its k-point to the true top, and the gap of 2.5 eV is DD-RSH-CAM's by our DFT code. These values leave out spin–orbit coupling, which narrows the ground state's gap by 0.22 eV. DD-RSH-CAM's share of exact exchange falls from 100% at short range to 13% at long range, which is the inverse of the crystal's electronic permittivity, and is half way between at 0.4 Å.", "The defect is neutral at every Fermi level, with no level found in the gap. No positive state was found to be stable in the gap. No negative state was found to be stable in the gap.", "Counting from the valence-band top, the study from r²SCAN+rVV10's energies, in HSE06's gap of 2.1 eV, has no level in the gap.", "At a charge of 0, with five unpaired electrons and 98% of the atoms' spin on one Mn, it has 4 Te at 2.72 Å, where Zn had 4 Te at 2.65 Å.", "In DD-RSH-CAM some of the charge is in a band at a charge of −1, so that state is left out."]}, "run_times": {"this_property": ["Our DFT code, r²SCAN DFPT permittivity and Born charges with their ground state (8 atoms, 75 k-points, 7×7×7 k-mesh for the density and further k-points of its own for the field's response): 39 s on 16 vCPUs (AMD EPYC).", "Our DFT code, RPA@r²SCAN dielectric matrix at one q-point with its ground state (8 atoms, 4 k-points, 973 empty bands, 150 eV screening cutoff): 31 s on 16 vCPUs (AMD EPYC).", "Our DFT code, DD-RSH-CAM single point (8 atoms, 75 k-points): 55 s on 16 vCPUs (AMD EPYC).", "Our DFT code, DD-RSH-CAM's screened stand-in single point with band energies (8 atoms, 75 k-points, bands at 2 k-points): 93 s on 16 vCPUs (AMD EPYC).", "Our DFT code, r²SCAN single point, 2 runs (8 atoms): 8 s (36 k-points) and 14 s (200 k-points) on 4 vCPUs (Intel Xeon 6975P-C).", "Our DFT code, r²SCAN single point with band energies, 3 runs (8 atoms): from 8 s (36 k-points, bands at 13 k-points) to 22 s (36 k-points, bands at 49 k-points) on 4 vCPUs, summing to 38 s.", "Our DFT code, HSE06 single point with band energies (8 atoms, 75 k-points, bands at 2 k-points): 61 s on 16 vCPUs (Intel Xeon).", "Our DFT code, r²SCAN DFPT Γ-point phonons, permittivity and Born charges with their ground state (8 atoms, 75 k-points, 7×7×7 k-mesh for the density and further k-points of its own for the field's response): 3.4 min on 4 vCPUs (Intel Xeon 6975P-C).", "pydefect, finite-size charge corrections, 37 runs: 2 to 5 s each on 4 vCPUs, summing to 1.9 min.", "Its runs, timed or not, include those on the perfect crystal, and the semilocal search for the defect's structures."]}}